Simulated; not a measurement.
{"material": "amorphous Hf₀.₇Si₀.₃O₂ on monolayer MoSe₂", "family": "amorphous insulators on monolayer channels", "design": {"channel": "MoSe2", "host": "Hf", "guest": "Si", "share": 0.3, "nitrogen": 0}, "what": "one cell of amorphous Hf₀.₇Si₀.₃O₂", "formula": "Hf24O68Si10", "method": "Quenched from the melt with the learned potential PET-MAD, which also gave the vibrations, and relaxed with its cell in r²SCAN (our DFT code). The gap with vibrations is from one snapshot, so its difference from the gap at rest is noisy. A gap is at Γ. It passes over one filled level for every 20 anions, and up to as many empty ones that are spread over fewer than ten atoms. The optical permittivity is from r²SCAN in VASP.", "check_against_measurements": {"summary": "This method failed its check, against 20 barriers for holes by photoemission on MoS₂ and WS₂ of one or more layers. A change of insulator was 1.31 eV off (root mean square), where 0.5 was allowed and predicting no change gives 1.28. The values were 1.0 eV off, and the worst, one each of TiO₂ and ZnO, 2.5 eV. Three changes of channel on silica were 0.95 eV off, against 0.57. Six conduction edges by internal photoemission were from 0.4 eV too low to 1.4 eV too high. These figures are from before hydrogen was tethered to the anions in the melt. The channel's gap, which the barrier for electrons subtracts, is unchecked, as are the density, the permittivity and the bonds.", "properties": {}}, "caveats": ["By our own rule, a cell is partly crystallised if its cations' strongest Bragg peak is over half a perfect crystal's. Glassy ones have 0.15 to 0.4 of it, and some lie between.", "The hybrid's gaps of these glasses can miss those of real films by about 2 eV either way. Silica's is 9.9 eV against a measured 8.9 (Afanas'ev and Stesmans, 2000)."], "quench_ps": 13.8, "partly_crystallised": false, "density_g_cm3": 6.567, "optical_permittivity_zz": 3.287, "gap_ev": {"r2scan": 4.978, "hse06": 6.066, "dielectric_dependent_pbe0": 7.304, "dielectric_dependent_pbe0_with_vibrations": 6.899}, "cations": {"Hf": {"anions_around": 6.083, "median_bond_angstrom": 2.089}, "Si": {"anions_around": 4.0, "median_bond_angstrom": 1.633}}, "largest_force_left_ev_angstrom": 0.036, "structure_from_learned_potential": {"lattice_angstrom": [[11.284, 0.0, 0.0], [0.0, 11.284, 0.0], [0.0, 0.0, 11.284]], "sites_fractional": [["O", 0.2673, 0.703, 0.9001], ["O", 0.9058, 0.1788, 0.8479], ["O", 0.6865, 0.1507, 0.0351], ["O", 0.709, 0.602, 0.6937], ["Si", 0.6555, 0.0326, 0.955], ["O", 0.3164, 0.032, 0.7086], ["O", 0.7265, 0.6805, 0.1835], ["O", 0.5715, 0.0979, 0.858], ["O", 0.8713, 0.5067, 0.8371], ["Si", 0.8635, 0.8736, 0.9081], ["Hf", 0.659, 0.4971, 0.8361], ["Hf", 0.2486, 0.1235, 0.0742], ["O", 0.32, 0.3156, 0.6449], ["O", 0.5044, 0.5784, 0.837], ["Hf", 0.886, 0.6369, 0.705], ["O", 0.9159, 0.9578, 0.3059], ["O", 0.1436, 0.9446, 0.3426], ["Hf", 0.379, 0.3698, 0.1805], ["Si", 0.0142, 0.0904, 0.8834], ["O", 0.9716, 0.9638, 0.9356], ["O", 0.7894, 0.3629, 0.2032], ["O", 0.8777, 0.6707, 0.5284], ["O", 0.3533, 0.5517, 0.1731], ["O", 0.4612, 0.7294, 0.0507], ["Hf", 0.1925, 0.1735, 0.6713], ["O", 0.8342, 0.8048, 0.0281], ["Hf", 0.0209, 0.5391, 0.4903], ["Hf", 0.0362, 0.0682, 0.4474], ["O", 0.2419, 0.7436, 0.2478], ["O", 0.7125, 0.0829, 0.2765], ["O", 0.9168, 0.449, 0.6055], ["O", 0.5902, 0.9573, 0.0594], ["O", 0.2598, 0.7822, 0.6873], ["O", 0.4245, 0.9039, 0.8643], ["Si", 0.1846, 0.8087, 0.3644], ["Hf", 0.6653, 0.5107, 0.5431], ["O", 0.4732, 0.1194, 0.368], ["Hf", 0.6483, 0.2493, 0.5701], ["Hf", 0.4901, 0.0042, 0.7153], ["Si", 0.8005, 0.4202, 0.334], ["Si", 0.3622, 0.341, 0.7813], ["O", 0.355, 0.3633, 0.3489], ["Hf", 0.4224, 0.8936, 0.0489], ["O", 0.7947, 0.1724, 0.6147], ["O", 0.4591, 0.4217, 0.0203], ["Si", 0.7868, 0.6723, 0.0574], ["Hf", 0.6396, 0.7015, 0.3326], ["Hf", 0.9028, 0.8245, 0.4291], ["Hf", 0.2155, 0.615, 0.7543], ["O", 0.2904, 0.4562, 0.8406], ["O", 0.7148, 0.5388, 0.3653], ["O", 0.9714, 0.372, 0.0018], ["O", 0.2879, 0.2351, 0.8487], ["O", 0.7023, 0.6174, 0.9582], ["O", 0.0963, 0.1656, 0.9785], ["O", 0.0633, 0.6218, 0.6684], ["O", 0.2157, 0.107, 0.5], ["O", 0.2426, 0.3142, 0.0782], ["O", 0.533, 0.2745, 0.1723], ["O", 0.6984, 0.357, 0.953], ["O", 0.8927, 0.7832, 0.8015], ["O", 0.0863, 0.3044, 0.7626], ["Hf", 0.3414, 0.442, 0.5013], ["Hf", 0.1462, 0.346, 0.923], ["O", 0.3451, 0.5776, 0.636], ["Si", 0.856, 0.0844, 0.2669], ["O", 0.7484, 0.9569, 0.8792], ["O", 0.5262, 0.406, 0.5411], ["O", 0.093, 0.5264, 0.9072], ["O", 0.53, 0.1317, 0.6094], ["O", 0.0732, 0.7273, 0.4106], ["O", 0.7066, 0.3743, 0.6873], ["O", 0.2407, 0.1361, 0.2442], ["O", 0.7373, 0.3445, 0.4408], ["O", 0.9238, 0.1708, 0.3617], ["O", 0.0286, 0.185, 0.5898], ["O", 0.5002, 0.8594, 0.6215], ["O", 0.304, 0.8436, 0.4458], ["O", 0.9338, 0.4661, 0.3564], ["O", 0.3392, 0.6062, 0.4094], ["Hf", 0.4009, 0.7332, 0.5564], ["Hf", 0.5423, 0.2649, 0.9744], ["O", 0.1657, 0.4497, 0.5034], ["O", 0.4231, 0.1338, 0.0449], ["O", 0.4091, 0.9665, 0.2136], ["O", 0.4759, 0.7311, 0.2808], ["Hf", 0.3199, 0.0367, 0.3655], ["O", 0.5011, 0.335, 0.8088], ["Hf", 0.9081, 0.2832, 0.6854], ["Hf", 0.2533, 0.9023, 0.8212], ["Si", 0.355, 0.6561, 0.2739], ["Hf", 0.5502, 0.0991, 0.2136], ["O", 0.1132, 0.0448, 0.7843], ["O", 0.2484, 0.9539, 0.003], ["O", 0.9629, 0.94, 0.539], ["O", 0.731, 0.8265, 0.402], ["Hf", 0.4003, 0.5917, 0.9707], ["O", 0.895, 0.1322, 0.1363], ["O", 0.9097, 0.5917, 0.0575], ["Si", 0.9572, 0.5096, 0.9526], ["Hf", 0.8278, 0.2738, 0.0601], ["O", 0.5597, 0.6494, 0.4988]]}, "structure_after_r2scan": {"lattice_angstrom": [[11.394, 0.291, 0.138], [0.291, 11.163, -0.147], [0.138, -0.147, 11.248]], "sites_fractional": [["O", 0.2702, 0.702, 0.9022], ["O", 0.9059, 0.1886, 0.869], ["O", 0.6886, 0.1469, 0.0224], ["O", 0.7157, 0.6117, 0.6974], ["Si", 0.6568, 0.0263, 0.9475], ["O", 0.3191, 0.0403, 0.7012], ["O", 0.729, 0.6999, 0.1962], ["O", 0.5684, 0.0878, 0.8531], ["O", 0.8773, 0.5057, 0.8424], ["Si", 0.8759, 0.8751, 0.9133], ["Hf", 0.6754, 0.515, 0.8474], ["Hf", 0.249, 0.1221, 0.0881], ["O", 0.3178, 0.3128, 0.6401], ["O", 0.5112, 0.5711, 0.8471], ["Hf", 0.8924, 0.6358, 0.7027], ["O", 0.8985, 0.9285, 0.28], ["O", 0.1298, 0.9443, 0.3386], ["Hf", 0.3842, 0.359, 0.1751], ["Si", 0.018, 0.0953, 0.8916], ["O", 0.9812, 0.9645, 0.9333], ["O", 0.7938, 0.3576, 0.2062], ["O", 0.8882, 0.6763, 0.5307], ["O", 0.3656, 0.5463, 0.175], ["O", 0.4581, 0.723, 0.056], ["Hf", 0.1873, 0.1825, 0.6684], ["O", 0.8399, 0.8217, 0.0391], ["Hf", 0.0263, 0.5365, 0.4848], ["Hf", 0.0313, 0.0792, 0.4503], ["O", 0.2445, 0.7403, 0.245], ["O", 0.7065, 0.072, 0.2622], ["O", 0.9184, 0.4563, 0.607], ["O", 0.583, 0.9577, 0.0498], ["O", 0.2508, 0.783, 0.6867], ["O", 0.426, 0.8984, 0.8487], ["Si", 0.1761, 0.8071, 0.3599], ["Hf", 0.6654, 0.5109, 0.5514], ["O", 0.4621, 0.1001, 0.358], ["Hf", 0.6561, 0.2496, 0.583], ["Hf", 0.491, 0.0029, 0.7026], ["Si", 0.8059, 0.4127, 0.3391], ["Si", 0.3606, 0.3335, 0.7769], ["O", 0.3694, 0.3562, 0.3463], ["Hf", 0.4214, 0.8872, 0.0303], ["O", 0.8027, 0.1778, 0.636], ["O", 0.4501, 0.411, 0.0115], ["Si", 0.7902, 0.6919, 0.0683], ["Hf", 0.639, 0.7052, 0.3472], ["Hf", 0.8972, 0.8279, 0.425], ["Hf", 0.2145, 0.6149, 0.7576], ["O", 0.2925, 0.4555, 0.8394], ["O", 0.7216, 0.5393, 0.3735], ["O", 0.9711, 0.3759, 0.0102], ["O", 0.2824, 0.2343, 0.8435], ["O", 0.7079, 0.6424, 0.9663], ["O", 0.101, 0.1653, 0.9855], ["O", 0.0694, 0.6126, 0.6665], ["O", 0.2109, 0.1049, 0.5003], ["O", 0.2352, 0.3164, 0.0865], ["O", 0.5472, 0.2761, 0.1764], ["O", 0.6969, 0.3633, 0.9544], ["O", 0.9118, 0.7738, 0.8139], ["O", 0.0788, 0.3096, 0.7711], ["Hf", 0.3481, 0.4371, 0.4994], ["Hf", 0.1488, 0.3466, 0.9318], ["O", 0.3442, 0.5755, 0.6368], ["Si", 0.8494, 0.0639, 0.2519], ["O", 0.758, 0.9518, 0.8731], ["O", 0.5319, 0.4027, 0.5504], ["O", 0.0934, 0.5292, 0.9168], ["O", 0.5502, 0.1204, 0.5976], ["O", 0.0712, 0.7235, 0.4047], ["O", 0.7123, 0.3845, 0.6983], ["O", 0.2162, 0.1417, 0.2572], ["O", 0.7437, 0.3417, 0.4499], ["O", 0.9105, 0.1501, 0.3509], ["O", 0.0252, 0.2032, 0.5874], ["O", 0.4882, 0.8588, 0.6045], ["O", 0.2892, 0.8433, 0.4439], ["O", 0.9384, 0.4521, 0.361], ["O", 0.3417, 0.6033, 0.409], ["Hf", 0.3885, 0.7314, 0.5529], ["Hf", 0.5486, 0.264, 0.9615], ["O", 0.1733, 0.4448, 0.4952], ["O", 0.4185, 0.1638, 0.0558], ["O", 0.3782, 0.9797, 0.1839], ["O", 0.4756, 0.7338, 0.2907], ["Hf", 0.308, 0.0309, 0.359], ["O", 0.4979, 0.3112, 0.7952], ["Hf", 0.9054, 0.2998, 0.6994], ["Hf", 0.2535, 0.9156, 0.8104], ["Si", 0.3613, 0.6553, 0.2748], ["Hf", 0.5468, 0.0997, 0.2051], ["O", 0.111, 0.0544, 0.78], ["O", 0.2515, 0.9613, 0.989], ["O", 0.9542, 0.951, 0.5288], ["O", 0.7244, 0.8266, 0.4251], ["Hf", 0.3948, 0.5868, 0.9743], ["O", 0.89, 0.1204, 0.1257], ["O", 0.9089, 0.6016, 0.0655], ["Si", 0.9583, 0.5131, 0.9607], ["Hf", 0.8296, 0.2686, 0.0531], ["O", 0.5542, 0.6448, 0.5052]]}, "run_times": ["r²SCAN and HSE06 on the channel in our DFT code, 2 runs (3 to 12 atoms): 10 to 58 s each on 16 vCPUs (AMD EPYC).", "melt, quench and vibrations of the glass with PET-MAD, 6 runs (102 atoms): 1,969 to 2,621 s each on 4 vCPUs (AMD EPYC).", "r²SCAN relaxation of the glass in our DFT code, 6 runs (102 atoms): 174 to 953 s each on 16 vCPUs (AMD EPYC, Intel Xeon).", "levels of the glass in our DFT code, once with HSE06 and twice with dielectric-dependent PBE0, 6 runs (102 atoms): 341 to 704 s each on 16 vCPUs (AMD EPYC, Intel Xeon).", "melt and quench of the film with PET-MAD, 16 runs (132 atoms): 1,466 to 2,608 s each on 4 vCPUs (AMD EPYC).", "relaxation of the sheet on the film with PET-MAD and D3, 16 runs (168 atoms): 446 to 769 s each on 4 vCPUs (AMD EPYC).", "r²SCAN+rVV10 relaxation of the stack in our DFT code, 16 runs (168 atoms): 84 to 420 s each on 16 vCPUs (AMD EPYC, Intel Xeon)."]}